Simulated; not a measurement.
{"formula": "GaNbO4", "space_group": "C2/m", "property": "Seebeck coefficient against doping and temperature", "of": {"carriers": "electrons"}, "method": {"name": "Boltzmann equation at a constant relaxation time, on r²SCAN's bands with spin–orbit coupling", "program": "The DFT code and BoltzTraP2 26.3.1", "known_error": "In our only tests with gaps over 1 eV in r²SCAN, on three oxides and TiCoSb, whose gaps reach 2.2 eV, it fell short of all 14 measured coefficients, typically by a third."}, "notes": ["BoltzTraP2 interpolated the bands from 444 k-points that symmetry leaves distinct, and misses further points near the edges by about 2 meV.", "Each mass is that of one parabolic band with as many electrons and the same conductivity or Seebeck coefficient.", "While one sign of carrier conducts, the coefficient depends on how the relaxation time changes with energy, and not on its length. The second set of values has scattering in proportion to the density of states, which in doped crystals missed measurements by more, nearly always falling short, and sometimes had the wrong sign.", "Doping only moves the Fermi level in the static crystal's bands, which is crude at 10²¹ per cm³. Phonon drag and polarons are left out, and whether the crystal can be so doped or so heated isn't calculated.", "The remaining notes are on the crystal's structure and ground state.", "In a wide-gap oxide of Ti, V, Nb, Ta, Mo or W, the gap in r²SCAN is typically 0 to 15% below the measured edge of absorption, by our tests."], "caution": "Some of these results are doubtful; see the notes after them.", "values": {"net_doping_per_cm3": [1e+18, 1e+19, 1e+20, 1e+21], "seebeck_coefficient_microvolt_per_K": {"300 K": [-666, -468, -270, -89], "600 K": [-742, -543, -346, -160], "900 K": [-786, -588, -390, -197]}, "seebeck_coefficient_with_scattering_by_density_of_states_microvolt_per_K": {"300 K": [-649, -450, -253, -67], "600 K": [-707, -509, -310, -116], "900 K": [-744, -546, -348, -152]}, "seebeck_coefficient_by_axis_microvolt_per_K": {"best conducting": {"300 K": [-670, -472, -274, -95], "600 K": [-749, -551, -354, -167], "900 K": [-792, -594, -396, -202]}, "second": {"300 K": [-648, -449, -250, -46], "600 K": [-692, -494, -295, -95], "900 K": [-730, -531, -333, -137]}, "third": {"300 K": [-700, -502, -312, -176], "600 K": [-844, -646, -448, -250], "900 K": [-872, -674, -476, -271]}}, "conductivity_over_relaxation_time_1e18_per_ohm_m_s": {"300 K": [0.015, 0.15, 1.5, 14], "600 K": [0.014, 0.14, 1.4, 13], "900 K": [0.012, 0.12, 1.2, 11]}, "conductivity_over_relaxation_time_by_axis_1e18_per_ohm_m_s": {"best conducting": {"300 K": [0.037, 0.37, 3.7, 36], "600 K": [0.036, 0.36, 3.5, 34], "900 K": [0.032, 0.32, 3.2, 31]}, "second": {"300 K": [0.0084, 0.083, 0.82, 5.9], "600 K": [0.0058, 0.058, 0.57, 4.2], "900 K": [0.004, 0.04, 0.39, 3.1]}, "third": {"300 K": [0.00012, 0.0012, 0.012, 0.16], "600 K": [0.0002, 0.0021, 0.021, 0.27], "900 K": [0.00028, 0.0028, 0.029, 0.32]}}, "fermi_level_above_the_conduction_band_bottom_eV": {"300 K": [-0.15, -0.09, -0.02, 0.08], "600 K": [-0.34, -0.22, -0.1, 0.05], "900 K": [-0.55, -0.37, -0.19, 0.01]}, "conductivity_mass_in_electron_masses": {"300 K": [1.9, 1.9, 1.9, 2.0], "600 K": [2.0, 2.0, 2.0, 2.2], "900 K": [2.3, 2.3, 2.3, 2.5]}, "seebeck_mass_in_electron_masses": {"300 K": [3.8, 3.8, 3.7, 3.1], "600 K": [3.4, 3.4, 3.4, 3.3], "900 K": [3.2, 3.2, 3.2, 3.1]}, "highest_power_factor_over_relaxation_time_1e10_W_per_m_K2_s": {"300 K": 14, "600 K": 33, "900 K": 45}, "doping_at_that_power_factor_per_cm3": {"300 K": 3e+20, "600 K": 1e+21, "900 K": 1e+21}, "seebeck_coefficient_at_that_power_factor_microvolt_per_K": {"300 K": -167, "600 K": -160, "900 K": -197}, "gap_of_these_bands_eV": 4.05}, "structure": {"cell": {"a": 12.491, "b": 3.795, "c": 6.622, "beta": 107.9}, "sites": [["Ga", "4i", 0.1976, 0, 0.316], ["Nb", "4i", 0.1035, 0, 0.7323], ["O", "4i", 0.0543, 0, 0.3649], ["O", "4i", 0.1379, 0, 0.0162], ["O", "4i", 0.259, 0, 0.6454], ["O", "4i", 0.3622, 0, 0.2979]], "relaxed_in": "r²SCAN", "starting_structure": "a calculated one from the Materials Project"}, "ground_state": {"method": "r²SCAN", "program": "dft", "energy_above_hull_meV_per_atom": 0, "magnetic_order": "none"}, "notes_on_the_results": {"notes": ["The bands have a gap of 4.05 eV, against a gap of 4.05 eV without spin–orbit coupling.", "Within 0.3 eV of their bottom, the conduction bands have minima at the zone-boundary point k = (1, 0, 0) (one valley) and at a point near k = (0.99, 0.34, −0.5) (2 valleys, 0.16 eV higher). Here k is in the reciprocal axes of the conventional cell. Valleys with a barrier of under 15 meV between them count as one.", "The values without an axis are for grains of all orientations side by side. In so low a symmetry the axes are the conductivity's principal ones, which are found anew at each doping and temperature. It can conduct under 5% as well along the third as it does at best, so the coefficient there is of little use.", "The highest power factor is sought among the dopings of 10¹⁷ to 10²¹ per cm³ that give the coefficient the carriers' own sign, and leave the Fermi level within 0.5 eV of the gap. At 600 and 900 K it is still rising at one of those limits."]}, "run_times": {"this_property": ["r²SCAN+SOC single point with band energies, 3 runs (12 atoms, 72 k-points): from 40 s (bands at 104 k-points) to 50 s (bands at 300 k-points) on 16 vCPUs (Intel Xeon), summing to 2.3 min.", "BoltzTraP2, band interpolation and Boltzmann transport (12 atoms, 14 bands, 444 irreducible k-points): 12 s on 4 vCPUs (AMD EPYC).", "BoltzTraP2, band interpolation and search for valleys (12 atoms, 14 bands, 444 irreducible k-points): 6 s on 4 vCPUs (AMD EPYC).", "Together these used 39 vCPU-minutes."]}}